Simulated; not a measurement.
{"formula": "YCuSnSeS2", "space_group": "Cmcm", "property": "Seebeck coefficient against doping and temperature", "of": {"carriers": "electrons"}, "method": {"name": "Boltzmann equation at a constant relaxation time, on r²SCAN's bands with spin–orbit coupling", "program": "The DFT code and BoltzTraP2 26.3.1", "known_error": "In our only tests with gaps over 1 eV in r²SCAN, on three oxides and TiCoSb, whose gaps reach 2.2 eV, it fell short of all 14 measured coefficients, typically by a third. Our checks add no k-points between the lines that a note describes, so a value can occasionally be off by several times what they show, above all where many bands cross near an edge, as in a supercell."}, "notes": ["Each mass is that of one parabolic band with as many electrons and the same conductivity or Seebeck coefficient. Those are of the electrons alone, and count the undoped crystal's own among them.", "The values without an axis are for grains of all orientations side by side.", "While one sign of carrier conducts, the coefficient depends on how the relaxation time changes with energy, and not on its length. The second set of values has scattering in proportion to the density of states, which in doped crystals missed measurements by more, nearly always falling short, and sometimes had the wrong sign.", "The highest power factor is sought among the dopings of 10¹⁷ to 10²¹ per cm³ that give the coefficient the carriers' own sign, and leave the Fermi level within 0.5 eV of the gap.", "Doping only moves the Fermi level in the static crystal's bands, which is crude at 10²¹ per cm³. Phonon drag and polarons are left out, and whether the crystal can be so doped or so heated isn't calculated.", "The remaining notes are on the crystal's structure and ground state.", "r²SCAN puts Cu's and Ag's filled d levels too high, so such a compound's gap is typically 0.6 to 1.1 eV too narrow, and can close."], "caution": "Some of these results are doubtful; see the notes after them.", "values": {"net_doping_per_cm3": [1e+18, 1e+19, 1e+20, 1e+21], "seebeck_coefficient_microvolt_per_K": {"300 K": [-568, -370, -178, -35], "600 K": [-640, -441, -245, -77], "900 K": [-656, -485, -289, -112]}, "seebeck_coefficient_with_scattering_by_density_of_states_microvolt_per_K": {"300 K": [-532, -336, -153, -26], "600 K": [-611, -413, -218, -49], "900 K": [-637, -453, -256, -73]}, "seebeck_coefficient_by_axis_microvolt_per_K": {"a": {"300 K": [-567, -370, -179, -35], "600 K": [-641, -442, -246, -73], "900 K": [-652, -484, -287, -105]}, "b": {"300 K": [-578, -380, -185, -41], "600 K": [-649, -451, -254, -84], "900 K": [-670, -495, -299, -119]}, "c": {"300 K": [-551, -353, -160, -9], "600 K": [-613, -414, -217, -61], "900 K": [-634, -461, -265, -110]}}, "conductivity_over_relaxation_time_1e18_per_ohm_m_s": {"300 K": [0.047, 0.47, 4.6, 36], "600 K": [0.043, 0.43, 4.3, 36], "900 K": [0.042, 0.4, 3.9, 34]}, "conductivity_over_relaxation_time_by_axis_1e18_per_ohm_m_s": {"a": {"300 K": [0.067, 0.66, 6.5, 53], "600 K": [0.061, 0.61, 6.0, 51], "900 K": [0.059, 0.57, 5.6, 48]}, "b": {"300 K": [0.049, 0.5, 5.1, 46], "600 K": [0.049, 0.49, 4.9, 45], "900 K": [0.049, 0.47, 4.7, 44]}, "c": {"300 K": [0.025, 0.25, 2.3, 10], "600 K": [0.019, 0.19, 1.8, 10], "900 K": [0.016, 0.16, 1.5, 11]}}, "undoped_seebeck_coefficient_microvolt_per_K": {"600 K": -426, "900 K": -300}, "undoped_seebeck_coefficient_with_scattering_by_density_of_states_microvolt_per_K": {"600 K": -709, "900 K": -502}, "undoped_seebeck_coefficient_by_axis_microvolt_per_K": {"a": {"600 K": -393, "900 K": -250}, "b": {"600 K": -423, "900 K": -363}, "c": {"600 K": -548, "900 K": -302}}, "undoped_conductivity_over_relaxation_time_1e18_per_ohm_m_s": {"600 K": 0.00013, "900 K": 0.011}, "undoped_conductivity_over_relaxation_time_by_axis_1e18_per_ohm_m_s": {"a": {"600 K": 0.00019, "900 K": 0.016}, "b": {"600 K": 0.00015, "900 K": 0.012}, "c": {"600 K": 5.4e-05, "900 K": 0.0042}}, "undoped_carriers_of_each_sign_per_cm3": {"600 K": 2100000000000000.0, "900 K": 1.9e+17}, "fermi_level_above_the_conduction_band_bottom_eV": {"300 K": [-0.11, -0.05, 0.03, 0.21], "600 K": [-0.27, -0.15, -0.02, 0.2], "900 K": [-0.44, -0.27, -0.08, 0.18]}, "conductivity_mass_in_electron_masses": {"300 K": [0.6, 0.6, 0.61, 0.77], "600 K": [0.65, 0.65, 0.66, 0.79], "900 K": [0.71, 0.71, 0.72, 0.82]}, "seebeck_mass_in_electron_masses": {"300 K": [1.8, 1.8, 1.7, 1.2], "600 K": [1.6, 1.5, 1.5, 1.3], "900 K": [1.5, 1.5, 1.4, 1.4]}, "highest_power_factor_over_relaxation_time_1e10_W_per_m_K2_s": {"300 K": 15, "600 K": 30, "900 K": 46}, "doping_at_that_power_factor_per_cm3": {"300 K": 1e+20, "600 K": 3e+20, "900 K": 5e+20}, "seebeck_coefficient_at_that_power_factor_microvolt_per_K": {"300 K": -160, "600 K": -167, "900 K": -161}, "gap_of_these_bands_eV": 1.21}, "structure": {"cell": {"a": 3.921, "b": 13.015, "c": 10.552}, "sites": [["Y", "4a", 0, 0, 0], ["Cu", "4c", 0, 0.469, 0.25], ["Sn", "4c", 0, 0.7706, 0.25], ["Se", "4c", 0, 0.0882, 0.25], ["S", "8f", 0, 0.3652, 0.0737]], "relaxed_in": "r²SCAN", "starting_structure": "a calculated one from the Open Quantum Materials Database"}, "ground_state": {"method": "r²SCAN", "program": "dft", "energy_above_hull_meV_per_atom": 81, "magnetic_order": "none"}, "notes_on_the_results": {"notes": ["The undoped crystal's own electrons and holes change the coefficient by 10 μV/K or more up to 10¹⁸ per cm³ at 900 K, and the second set's often at heavier doping and lower temperature too. Those values hang on the gap, and on giving electrons and holes the same relaxation time. r²SCAN usually makes a gap too narrow.", "The bands have a gap of 1.21 eV, against a gap of 1.24 eV without spin–orbit coupling.", "Within 0.3 eV of their bottom, the conduction bands have minima at a point near k = (0.36, 0.99, 0) (2 valleys) and at a point near k = (0.34, 0.99, 0.5) (2 valleys, 0.23 eV higher). Here k is in the reciprocal axes of the conventional cell. Valleys with a barrier of under 15 meV between them count as one. Where two bands cross, the interpolation can make the crossing look like a valley.", "The sums count the calculated bands' states within 1.2 eV of the band edges, with BoltzTraP2's limit on the Fermi function's argument (fd._FD_XMAX) set to 60. For the second set, our script finds the mean squared velocity at each energy in bins of 0.005 meV, on up to eight randomly shifted k-meshes.", "BoltzTraP2 interpolated the bands from 595 k-points that symmetry leaves distinct, and misses further points near the edges by about 1 meV. The crystal's lattice planes lie up to 10.6 Å apart, so each k-point near a band edge was put on a line of 12 across the zone, at right angles to those planes. As a check, the sums were repeated with lines of half as many, and with a Fourier series that is smoother from one line to the next, each time with other random shifts. That changes the given tables of Seebeck coefficients and conductivities by 2% or less, with a coefficient's size taken as at least 86 μV/K and at most 500.", "The undoped values hang on the gap, and the coefficient above all on the assumption that electrons and holes have the same relaxation time. At 600 K they hold only for a perfect crystal, since a real one's defects can outnumber so few carriers. At 300 K so few carriers cross the gap that they aren't given."]}, "run_times": {"this_property": ["r²SCAN+SOC single point with band energies, 3 runs (12 atoms, 48 k-points): from 33 s (bands at 40 k-points) to 1.9 min (bands at 160 k-points) on 16 vCPUs (Intel Xeon), summing to 3.4 min.", "r²SCAN+SOC single point with band energies, 2 runs (12 atoms, 48 k-points): 62 s (bands at 160 k-points) and 71 s (bands at 161 k-points) on 16 vCPUs (Intel Xeon).", "BoltzTraP2, band interpolation and Boltzmann transport, 3 runs (12 atoms, 12 bands): from 17 s to 21 s (both of those: 595 irreducible k-points) on 4 vCPUs (AMD EPYC), summing to 55 s.", "BoltzTraP2, band interpolation and search for valleys (12 atoms, 12 bands, 280 irreducible k-points): 4 s on 4 vCPUs (AMD EPYC).", "Together these used 93 vCPU-minutes."]}}